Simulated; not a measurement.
{"formula": "Nd2CdGe2", "space_group": "P4/mbm", "property": "surface energy and work function", "of": {"face": "(1 1 0)", "termination": "half a plane of Cd, with Nd at 0.74 Å beneath it as cut"}, "method": {"name": "r²SCAN on a slab", "program": "our DFT code", "known_error": "In our r²SCAN tests, work functions were 0.2 eV too low on average and up to 0.7 (37 faces of 16 crystals), and five elements' mean surface energies within 21% of measurement; compounds' are untested."}, "notes": ["The surface stress is rough: in our test on one face of a metal, it went from 0.8 to 1.9 N/m with the mesh and the thickness.", "The cut leaves half of one plane on each side, and a face that ends in a whole plane can have very different values.", "The cut breaks 17.4 Nd–Cd (3.50 Å), 8.7 Cd–Ge (2.99 Å), 8.7 Nd–Ge (3.05 Å) and 8.7 Nd–Nd (3.89 Å) bonds per nm², for the two new faces together.", "The slab is bare and stoichiometric. A learned potential (PET-OMat) chose its cut and starting positions, from which r²SCAN relaxed it. A reconstruction may have been missed, and no other thickness was tried.", "The remaining notes are on the crystal's structure and ground state.", "Nd is calculated as trivalent, with its 4f electrons held in the core, so their moment and levels are left out. Its PAW file is pslibrary's, regenerated with an added f projector that was set by agreement with VASP."], "structure": {"cell": {"a": 7.492, "c": 4.344}, "sites": [["Nd", "4g", 0.1799, 0.6799, 0], ["Cd", "2b", 0, 0, 0.5], ["Ge", "4h", 0.3815, 0.8815, 0.5]], "relaxed_in": "r²SCAN", "starting_structure": "a calculated one from the Materials Project", "slab": {"atoms": 30, "thickness_A": 15.9, "surface_cell": {"a": 4.34, "b": 10.6, "gamma": 90.0}}}, "values": {"surface_energy_J_per_m2": 1.14, "work_function_eV": 3.54, "tensile_surface_stress_averaged_over_directions_N_per_m": 0.9, "outer_atoms_move_out_from_slab_middle_A": {"Cd": -0.14}}, "ground_state": {"method": "r²SCAN", "program": "our DFT code", "energy_above_hull_meV_per_atom": 0, "magnetic_order_without_4f_moments": "none"}, "notes_on_the_results": {"notes": ["Another cut of this face gives 1.13 J/m², as the mean of its two sides."]}, "run_times": {"this_property": ["The learned potential PET-OMat, first guess at the structure, which DFT may not use (10 atoms): 7 s on 4 vCPUs (AMD EPYC).", "The learned potential PET-OMat, screening and relaxations of candidate slabs, 3 runs (at most 112 atoms): from 32 s (1 face) to 3.5 min (12 faces) on 16 vCPUs, summing to 4.9 min.", "Our DFT code, r²SCAN relaxation in a fixed cell, 5 runs (cell with vacuum): from 38 s (20 atoms, 45 k-points, 5 steps) to 1.8 min (30 atoms, 36 k-points, 5 steps) on 16 vCPUs, summing to 5.6 min.", "Our DFT code, r²SCAN single point, 9 runs: from 15 s (10 atoms, 936 k-points) to 74 s (20 atoms, 104 k-points, cell with vacuum) on 16 vCPUs, summing to 7.1 min.", "Together these used 4.7 vCPU-hours.", "These runs were for 5 cuts of its faces together."]}}